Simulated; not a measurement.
{"formula": "Ti2Ge3Si", "space_group": "C222_1", "property": "surface energy and work function", "of": {"face": "(1 1 0)", "termination": "half a plane of Ge, with half a plane of Ge at 0.74 Å and 2 Ti at 1.44 Å beneath it as cut"}, "method": {"name": "r²SCAN on a slab", "program": "dft", "known_error": "In our r²SCAN tests, work functions were 0.2 eV too low on average and up to 0.7 (37 faces of 16 crystals), and five elements' mean surface energies within 21% of measurement; compounds' are untested."}, "notes": ["The surface stress is rough: in our test on one face of a metal, it went from 0.8 to 1.9 N/m with the mesh and the thickness.", "The cut isn't flat, but goes round some atoms.", "The cut breaks 28.0 Ti–Ge (2.60 to 2.90 Å), 9.3 Ge–Si (2.84 to 2.86 Å), 4.7 Ge–Ge (2.64 Å), 4.7 Ti–Si (2.86 Å) and 4.7 Ti–Ti (3.30 Å) bonds per nm², for the two new faces together.", "The slab is bare and stoichiometric. A learned potential (PET-OMat) chose its cut and starting positions, from which r²SCAN relaxed it. A reconstruction may have been missed, and no other thickness was tried."], "values": {"surface_energy_J_per_m2": 1.56, "work_function_eV": 4.3, "tensile_surface_stress_averaged_over_directions_N_per_m": 0.8, "outer_atoms_move_out_from_slab_middle_A": {"Ge": -0.38}}, "structure": {"cell": {"a": 4.967, "b": 8.526, "c": 8.701}, "sites": [["Ti", "4a", 0.2468, 0, 0], ["Ti", "4b", 0, 0.2484, 0.25], ["Ge", "4b", 0, 0.5824, 0.25], ["Ge", "8c", 0.2443, 0.1661, 0.5032], ["Si", "4b", 0, 0.9156, 0.25]], "relaxed_in": "r²SCAN", "starting_structure": "an ordered model of a disordered alloy, made by putting other elements into a structure from the Materials Project or the Crystallography Open Database and relaxing it with the learned potential PET-OMat", "slab": {"atoms": 36, "thickness_A": 12.9, "surface_cell": {"a": 4.93, "b": 8.7, "gamma": 90.0}}}, "ground_state": {"method": "r²SCAN", "program": "dft", "energy_above_hull_meV_per_atom": 77, "magnetic_order": "none"}, "run_times": {"this_property": ["The learned potential PET-OMat, first guess at the structure, which DFT may not use (12 atoms): 16 s on 4 vCPUs (AMD EPYC).", "The learned potential PET-OMat, screening and relaxations of candidate slabs, 4 runs (at most 112 atoms): from 29 s (1 face) to 2.8 min (16 faces) on 16 vCPUs, summing to 5.2 min.", "r²SCAN relaxation in a fixed cell, 4 runs (cell with vacuum): from 88 s (36 atoms, 40 k-points, 8 steps) to 3.1 min (60 atoms, 25 k-points, 7 steps) on 16 vCPUs (AMD EPYC), summing to 8.4 min.", "r²SCAN single point, 7 runs: from 18 s (12 atoms, 968 k-points) to 2.0 min (60 atoms, 49 k-points, cell with vacuum) on 16 vCPUs (AMD EPYC), summing to 8.3 min.", "Together these used 5.9 vCPU-hours.", "These runs were for 4 cuts of its faces together."]}}